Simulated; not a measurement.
{"formula": "VMoNi", "space_group": "P4/nmm", "property": "magnetic ground state among collinear orders", "method": {"name": "r²SCAN", "program": "dft", "known_error": "On metals of V to Ni other than oxides and halides in our tests, it told rightly whether a magnet has a net moment or is an antiferromagnet in 82 of 96, made strong magnets' net moments 14% too large on average, and gave moments to 13 of 22 that have no magnetic order. Its competing phases and elements may have used any of our builds. Put on one zero, their energies agreed within 0.13 meV per atom in nine of ten, but about one magnetic run in fifty ended in another state."}, "structure": {"origin_choice": 2, "cell": {"a": 3.048, "c": 8.467}, "sites": [["V", "2c", 0.25, 0.25, 0.2203], ["Mo", "2c", 0.25, 0.25, 0.5928], ["Ni", "2c", 0.25, 0.25, 0.9217]], "relaxed_in": "r²SCAN", "starting_structure": "a calculated one from the Alexandria database"}, "values": {"magnetic_order": "none", "kind_of_order_is_decided_in_this_method": true, "net_moment_μB_per_formula_unit": 0.0}, "ground_state": {"method": "r²SCAN", "program": "dft", "energy_above_hull_meV_per_atom": 61}, "notes_on_the_results": {"notes": ["No lower state came from starting with parallel or opposed spins."]}}